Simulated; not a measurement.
{"formula": "NaCoF3", "space_group": "Pnma", "property": "orbital make-up of the electronic states", "method": {"name": "r²SCAN+U (U = 2.3 eV on Co), with Löwdin's projections of the states", "program": "our DFT code", "known_error": "In our tests on eleven compounds of Cr to Ni, VASP's U, which acts on other orbitals than our DFT code's, gave the d states 1 to 9 points more of the valence edge, in one made the lowest empty state another band's, and moved the d states' centre up by up to 0.4 eV and the anion's p down by up to 0.6 in the five where those were compared, while another choice of orbitals often changes a share by 10 to 60% of itself."}, "notes": ["Our DFT code projects the states on free atoms' orbitals, made orthogonal by Löwdin's method, and our own script averages over energy, so counts and shares are approximate.", "A shell's centre is the mean energy of the middle 80% of its filled states, over all its element's atoms, and its marks are the means around their 10% and 90% points. Its count includes its share of the bonds, so a formally empty shell has one too.", "What a shell has below the lowest energy that is counted, as in the 2s bands of N, O and F, is left out, so its count can be short.", "Energies are from the valence-band top, and states are counted down to −12 eV. A shell may have gaps between its marks, so its centre is a mean and needn't be a level. Weight in a distant band can pull a mark far out, and the centre too.", "The U lowers the filled states of the shell that it acts on and raises the empty ones, so these figures depend on its size.", "The shares of the highest filled and the lowest empty state are means over any states that are degenerate with them. Those within 0.3 eV can differ, since a flatter band nearby can outweigh that state.", "The rest of the states lies in shells that aren't named, such as most elements' outer s, or in no orbital, as between the atoms. Most metals' empty p shells aren't projected on, so their neighbours' counts and shares take in part of that weight.", "The remaining notes are on the crystal's structure and ground state.", "In our tests on five chlorides and bromides, the gap in r²SCAN with a U was up to 1.5 eV too narrow. We have tested no fluoride, whose gap may be several eV too narrow.", "r²SCAN+U can choose the wrong magnetic order, or give one to a crystal that really has none."], "caution": "The crystal's structure or ground state is in some doubt; see the notes after the results.", "structure": {"cell": {"a": 5.612, "b": 7.722, "c": 5.406}, "sites": [["Na", "4c", 0.0615, 0.25, 0.4858], ["Co", "4a", 0, 0, 0], ["F", "4c", 0.4549, 0.25, 0.6135], ["F", "8d", 0.1971, 0.5568, 0.6931]], "relaxed_in": "r²SCAN+U (U = 2.3 eV on Co)", "starting_structure": "a measured one from the Crystallography Open Database"}, "values": {"filled_shells": {"Co 3d": {"electrons_per_atom": 7.1, "centre_eV": -2.23, "lower_mark_eV": -5.5, "upper_mark_eV": -0.2}, "F 2p": {"electrons_per_atom": 5.8, "centre_eV": -3.96, "lower_mark_eV": -5.6, "upper_mark_eV": -2.3}}, "shares_within_0.3_eV_of_the_valence_band_top_percent": {"Co 3d": 86, "F 2p": 14, "the rest": 1}, "shares_within_0.3_eV_of_the_conduction_band_bottom_percent": {"Co 3d": 96, "F 2p": 3, "the rest": 1}, "shares_of_the_highest_filled_state_percent": {"Co 3d": 79, "F 2p": 21}, "shares_of_the_lowest_empty_state_percent": {"Co 3d": 97, "F 2p": 3, "the rest": 1}}, "ground_state": {"method": "r²SCAN+U", "program": "our DFT code", "energy_above_hull_meV_per_atom": 0, "magnetic_order": "antiferromagnetic"}, "notes_on_the_results": {"notes": ["The remaining notes are on the crystal's structure and ground state.", "The electrons with a U may settle in several states, and this is the lowest that a search found in this cell."]}, "run_times": {"this_property": ["Our DFT code, r²SCAN+U single point with density of states (20 atoms, 100 k-points, 700-point k-mesh for the density of states, spin-polarised): 88 s on 16 vCPUs (AMD EPYC)."]}}